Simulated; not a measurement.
{"formula": "Ag3InF6", "space_group": "R-3c", "property": "band gap", "method": {"name": "HSE06, without phonons or spin–orbit coupling, but for the values that name the coupling", "program": "dft", "known_error": "In our tests on 80 compounds of Cu or Ag, HSE06 missed the measured gap by 0.35 eV on average, and was usually too narrow."}, "caution": "The crystal's structure or ground state is in some doubt; see the notes after the results.", "structure": {"cell": {"a": 9.885, "c": 11.157}, "sites": [["Ag", "18e", 0.2243, 0, 0.25], ["In", "6b", 0, 0, 0], ["F", "36f", -0.0033, 0.1652, 0.6138]], "relaxed_in": "r²SCAN", "starting_structure": "a calculated one from the Open Quantum Materials Database"}, "values": {"band_gap_eV": 2.85, "gap_type": "direct", "valence_top_at": "Γ", "conduction_bottom_at": "Γ", "least_direct_gap_eV": 2.85, "band_gap_with_spin_orbit_eV": 2.76}, "ground_state": {"method": "r²SCAN", "program": "dft", "energy_above_hull_meV_per_atom": 33, "band_gap_eV": 1.33, "magnetic_order": "none"}, "notes_on_the_results": {"notes": ["The gap with spin–orbit coupling is HSE06's, less the 0.09 eV that the coupling takes from the gap in r²SCAN on this structure.", "The remaining notes are on the crystal's structure and ground state.", "Another structure of this formula, one from the Materials Project in space group P2_1/c, lies 20 meV per atom below the crystal."]}, "run_times": {"this_property": ["HSE06 single point with band energies (20 atoms, 54 k-points, bands at 3 k-points): 42 s on 16 vCPUs (AMD EPYC).", "r²SCAN+SOC single point with band energies (20 atoms, 32 k-points, with a search for the band edges over many further k-points): 16 s on 16 vCPUs (AMD EPYC).", "Together these used 15 vCPU-minutes.", "Of these, the runs added for a study of the band edges with spin–orbit coupling (methods run: r²SCAN+SOC) used 4.3 vCPU-minutes.", "A calculation may also rest on runs that weren't added for it."]}}